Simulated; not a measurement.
{"formula": "Al3AsSe3", "space_group": "Cm", "property": "electric field gradients and quadrupole couplings", "method": {"name": "r²SCAN+rVV10", "program": "dft", "known_error": "In our tests on 74 crystals, 83 quadrupole couplings of various elements lay typically 10% from the measured ones, and within 25% four times in five, though small ones can be far off."}, "notes": ["The gradients are for atoms at rest. Vzz is the tensor's principal value of largest size. A coupling is the size of eQVzz/h, for the isotope's tabulated quadrupole moment Q (Stone, IAEA, INDC(NDS)-0833, 2021). A site's number counts its element's sites in the structure's order.", "The remaining notes are on the crystal's structure and ground state.", "The gap in r²SCAN+rVV10 is typically 20 to 30% too narrow, by our tests."], "caution": "Some of these results are doubtful; see the notes after them.", "structure": {"cell": {"a": 12.987, "b": 3.879, "c": 6.803, "beta": 99.13}, "sites": [["Al", "2a", 0, 0, 0], ["Al", "2a", 0.2304, 0, 0.7678], ["Al", "2a", 0.4935, 0, 0.5046], ["As", "2a", 0.4221, 0, 0.8142], ["Se", "2a", 0.1805, 0, 0.0788], ["Se", "2a", 0.6808, 0, 0.5493], ["Se", "2a", 0.9248, 0, 0.3109]], "relaxed_in": "r²SCAN+rVV10", "starting_structure": "a calculated one, made by putting other elements into a structure from the Materials Project or the Crystallography Open Database and relaxing it with the learned potential PET-OMat"}, "values": {"sites": {"Al1": {"Vzz_1e21_V_per_m2": 2.08, "asymmetry": 0.83, "isotope": "27Al", "quadrupole_coupling_size_MHz": 7.37, "highest_NQR_line_MHz": 2.01}, "Al2": {"Vzz_1e21_V_per_m2": -2.11, "asymmetry": 0.29, "isotope": "27Al", "quadrupole_coupling_size_MHz": 7.48, "highest_NQR_line_MHz": 2.21}, "Al3": {"Vzz_1e21_V_per_m2": -1.21, "asymmetry": 0.29, "isotope": "27Al", "quadrupole_coupling_size_MHz": 4.29, "highest_NQR_line_MHz": 1.27}, "As": {"Vzz_1e21_V_per_m2": 2.78, "asymmetry": 0.94, "Vzz_axis": "towards a neighbouring Al", "isotope": "75As", "quadrupole_coupling_size_MHz": 20.9, "highest_NQR_line_MHz": 11.9}, "Se1": {"Vzz_1e21_V_per_m2": -23.8, "asymmetry": 0.3}, "Se2": {"Vzz_1e21_V_per_m2": -14.1, "asymmetry": 0.07}, "Se3": {"Vzz_1e21_V_per_m2": -15.8, "asymmetry": 0.2}}}, "ground_state": {"method": "r²SCAN+rVV10", "program": "dft", "energy_above_hull_meV_per_atom": 13, "magnetic_order": "none"}, "notes_on_the_results": {"notes": ["By Löwdin's projections, As's p orbital along the axis of Vzz holds 1.29 electrons, and the two across it 1.33 each on average. These counts move charge from anions to cations, so they compare only between sites with like neighbours, and to about 0.03 electron. In our tests an imbalance of under 0.2 electron followed the gradient poorly.", "Where the asymmetry is near 1, Vzz's sign and axis say little."]}, "run_times": {"this_property": ["r²SCAN+rVV10 single point with electric field gradients (7 atoms, 240 k-points): 30 s on 4 vCPUs (AMD EPYC).", "r²SCAN+rVV10 single point (7 atoms, 240 k-points): 30 s on 4 vCPUs (AMD EPYC).", "Together these used 4.0 vCPU-minutes."]}}